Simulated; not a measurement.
{"formula": "Ca2PdO4", "space_group": "Pbam", "property": "doping limits", "method": {"name": "r²SCAN supercells of the charged native defects, at one k-point, corrected for their size, and set against HSE06's band edges", "program": "VASP 6.6.1, with our DFT code for the band edges and the permittivity, and pydefect 0.10.1 for the correction", "known_error": "Where two crystals' limits differed by 0.75 eV or more, the one with the lower value had reached the higher measured carrier density in 26 of 26 p-type pairs, mostly against three oxides, and 36 of 47 n-type ones, and in wide gaps the limits can be too hopeful by 0.7 eV or more."}, "notes": ["The limits are from vacancies of Ca, Pd and O; interstitial Ca, Pd and O; the antisites O on Ca, O on Pd, Ca on O, Pd on O, Pd on Ca and Ca on Pd. Net charges are in brackets, with any spin. With its electrons paired, each is taken at its usual charges, or, if it has none, at growing charges of both signs, up to one that is too great for it, and beyond 4 only as far as its ions' full charges lead. Unpaired electrons are tried where one of those states has a level for them. A listed state needn't be the defect's stable one anywhere in the gap, and at a high charge may include carriers that the host traps beside it. The supercell has 84 atoms, and its images lie 11.0 Å apart. There, at one mean-value k-point, away from Γ, VASP relaxed 89 defect structures with PBEsol, and then, with r²SCAN, each defect's best at each charge that it held. A relaxation stops, often at its first step in the second functional, once it is predicted to gain under 4 meV more in the first or 8 meV in the second, and that gain is counted. One that runs out of steps may have up to 50 meV left. The size correction (after Kumagai and Oba) uses a static permittivity of 11.3 to 13.7 by axis.", "A limit is the Fermi level at which the first of these native defects costs nothing, and says nothing of whether a dopant dissolves or is shallow."], "caution": "Some of these results are doubtful; see the notes after them.", "values": {"host_band_gap_eV": 2.44, "p_type_limit_above_valence_band_eV": 0.65, "n_type_limit_below_conduction_band_eV": 0.07, "growth_for_these_limits": "the one that needs the least gas", "are_only_lower_bounds": true}, "structure": {"cell": {"a": 5.756, "b": 9.422, "c": 3.204}, "sites": [["Ca", "4g", 0.0825, 0.3151, 0], ["Pd", "2b", 0, 0, 0.5], ["O", "4g", 0.213, 0.0488, 0], ["O", "4h", 0.1334, 0.8029, 0.5]], "relaxed_in": "r²SCAN", "starting_structure": "a calculated one from the Open Quantum Materials Database"}, "ground_state": {"method": "r²SCAN", "program": "our DFT code", "energy_above_hull_meV_per_atom": 0, "magnetic_order": "none"}, "notes_on_the_results": {"notes": ["Aligned by the mean electrostatic potential, HSE06's valence-band top lies 0.99 eV below r²SCAN's, and its conduction-band bottom 0.42 eV above r²SCAN's, whose gap is 1.03 eV with the supercell's settings. In compounds of Pd, HSE06's gap may err either way, and the limits with it, which we haven't checked. The chemical potentials are bounded by the crystal's competing phases, calculated in our DFT code with r²SCAN at 0 K, and by O₂ at 1000 K and 1 bar, with free energies from CODATA and the NIST-JANAF tables. Any lower form of its own formula is ignored.", "p-type limit: 0.65 eV, counted from the valence-band top into the gap. With the Fermi level there, Pd on Ca (+, spin 1/2) costs nothing. This is with chemical potentials, counted from the elements at 0 K, of −5.90 eV for Ca, −0.86 eV for Pd and −0.58 eV for O, in equilibrium with solid Ca₄PdO₆ from the Materials Project and solid CaPd₃O₄ from the Materials Project. By these energies the crystal can't form from O₂ at 1000 K and 1 bar (−1.10 eV for O), so the growth that needs the least of that gas is taken, whether or not it is the best. For p-type doping it is usually the worst.", "In that growth, with the Fermi level at the valence-band top, the formation energies, in the order in which the donors would pin it, are −0.65 eV for Pd on Ca (+, spin 1/2), 0.55 eV for the O vacancy (2+), 1.95 eV for interstitial Pd (2+), 1.98 eV for interstitial Ca (2+), 1.14 eV for the O vacancy (+, spin 1/2), 5.82 eV for Ca on O (4+), 5.81 eV for Ca on O (3+, spin 1/2), 4.23 eV for Ca on O (2+), 4.46 eV for Pd on O (2+), 2.65 eV for interstitial Pd (+, spin 1/2), 5.36 eV for Ca on O (+, spin 1/2) and 5.39 eV for Pd on O (+, spin 1/2). Where a defect costs more at a greater charge, by these energies it never takes that charge with the Fermi level in the gap. Pd on Ca (+, spin 1/2) has 5 O at 2.05 to 2.22 Å, where Ca had 7 O at 2.29 to 2.62 Å (of which 2 O are now 2.91 Å away), and lies 0.5 Å off the site.", "n-type limit: 0.07 eV, counted from the conduction-band bottom into the gap. With the Fermi level there, Ca on Pd (2−) costs nothing. By HSE06's edges that is too near the edge to tell whether n-type doping is hindered. This is in the same growth.", "In that growth, with the Fermi level at the conduction-band bottom, the formation energies, in the order in which the acceptors would pin it, are −0.14 eV for Ca on Pd (2−), 0.25 eV for the Ca vacancy (2−), 0.41 eV for interstitial O (2−), 1.82 eV for O on Ca (4−), 1.63 eV for O on Ca (3−, spin 1/2), 0.59 eV for interstitial O (−, spin 1/2), 2.54 eV for the Pd vacancy (4−), 2.56 eV for the Pd vacancy (3−, spin 1/2), 3.50 eV for O on Pd (4−), 2.10 eV for O on Ca (2−), 3.54 eV for O on Pd (3−, spin 1/2), 3.74 eV for O on Pd (2−, spin 1), 4.46 eV for Pd on O (2−), 2.28 eV for the Ca vacancy (−, spin 1/2), 2.59 eV for O on Ca (−, spin 1/2), 6.27 eV for Ca on O (2−), 4.39 eV for O on Pd (−, spin 1/2), 4.44 eV for Pd on O (−, spin 1/2) and 6.60 eV for Ca on O (−, spin 1/2). Where a defect costs more at a greater charge, by these energies it never takes that charge with the Fermi level in the gap. For Ca on O (4−) there is only a rough estimate from PBEsol, by which it would pin the Fermi level later. Ca on Pd (2−) has 6 O at 2.21 to 2.36 Å, where Pd had 6 O at 2.01 to 2.07 Å.", "Interstitial Pd (4+), interstitial Pd (3+), O on Ca (2+), O on Ca (+), O on Pd (2+), O on Pd (+), Pd on O (4+), Pd on O (3+), Pd on Ca (2+) and Ca on Pd (−) are left out, since each doesn't hold that charge here, and takes electrons from the valence band or from distant atoms. O on Pd (6−), O on Pd (5−), Pd on O (4−) and Pd on O (3−) are left out, since each doesn't hold that charge here, and gives electrons to the conduction band or to distant atoms. Whether a defect holds a charge was tested only in PBEsol or r²SCAN, so a state that is left out might be held with the Fermi level between r²SCAN's band edge and HSE06's. Both limits lie beyond r²SCAN's own band edges, so such a state could pin the Fermi level sooner. One of the runs for Ca on O (2−) gave no usable energy, so a cheaper form may have been missed. A hole or an electron in a wide orbital that is made of a band's own states is taken to move with that band's edge from r²SCAN to HSE06. The formation energies above include that change, which is 0.99 eV for the Ca vacancy (−, spin 1/2).", "A self-trapped electron in the perfect crystal, which isn't counted here, costs nothing with the Fermi level 0.42 eV below the conduction-band bottom, so by this method it pins the Fermi level there first.", "The remaining notes are on the crystal's structure and ground state.", "In our tests on compounds of Rh, Ir, Pd, Pt or Au with oxygen or a halogen, so narrow a gap in r²SCAN was typically 45 to 65% narrower than HSE06's, which may itself be too wide."]}, "run_times": {"this_property": ["Our DFT code, r²SCAN single point (14 atoms, 60 k-points): 8 s on 4 vCPUs (AMD EPYC).", "Our DFT code, HSE06 single point with band energies (14 atoms, 135 k-points, bands at 3 k-points): 88 s on 16 vCPUs (AMD EPYC).", "Our DFT code, r²SCAN single point with band energies (14 atoms, 135 k-points, bands at 4 k-points): 10 s on 4 vCPUs (AMD EPYC).", "Our DFT code, r²SCAN DFPT Γ-point phonons, permittivity and Born charges with their ground state (14 atoms, 120 k-points, further k-points of its own for the field's response): 54 s on 16 vCPUs (AMD EPYC).", "pydefect, finite-size charge corrections, 121 runs: 2 to 3 s each on 4 vCPUs, summing to 4.1 min.", "Its runs, timed or not, include those on the perfect crystal, and any on an element, but not those behind its hull of competing phases."]}}